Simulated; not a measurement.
{"formula": "Y4MgAl12", "space_group": "Im-3m", "property": "electric field gradients and quadrupole couplings", "method": {"name": "r²SCAN", "program": "dft", "known_error": "In our tests on 74 crystals, 83 quadrupole couplings of various elements lay typically 10% from the measured ones, and within 25% four times in five, though small ones can be far off."}, "notes": ["The gradients are for atoms at rest. Vzz is the tensor's principal value of largest size. A coupling is the size of eQVzz/h, for the isotope's tabulated quadrupole moment Q (Stone, IAEA, INDC(NDS)-0833, 2021). A site's number counts its element's sites in the structure's order."], "caution": "Some of these results are doubtful; see the notes after them.", "values": {"sites": {"Y": {"Vzz_1e21_V_per_m2": 3.99, "asymmetry": 0.0}, "Mg": {"Vzz_1e21_V_per_m2": 0.0}, "Al1": {"Vzz_1e21_V_per_m2": 1.15, "asymmetry": 0.0, "Vzz_axis": "along ⟨100⟩", "isotope": "27Al", "quadrupole_coupling_size_MHz": 4.08, "highest_NQR_line_MHz": 1.22}, "Al2": {"Vzz_1e21_V_per_m2": 1.2, "asymmetry": 0.0, "Vzz_axis": "along ⟨100⟩ (towards a neighbouring Mg)", "isotope": "27Al", "quadrupole_coupling_size_MHz": 4.24, "highest_NQR_line_MHz": 1.27}}}, "structure": {"cell": {"a": 8.783}, "sites": [["Y", "8c", 0.25, 0.25, 0.25], ["Mg", "2a", 0, 0, 0], ["Al", "12d", 0.25, 0, 0.5], ["Al", "12e", 0.3184, 0, 0]], "relaxed_in": "r²SCAN", "starting_structure": "a calculated one from the Alexandria database"}, "ground_state": {"method": "r²SCAN", "program": "dft", "energy_above_hull_meV_per_atom": 60, "magnetic_order": "none"}, "notes_on_the_results": {"notes": ["By Löwdin's projections, Al1's p orbital along the axis of Vzz holds 0.64 electrons, and the two across it 0.77 each on average; Al2's p orbital along the axis of Vzz holds 0.79 electrons, and the two across it 0.78 each on average. These counts move charge from anions to cations, so they compare only between sites with like neighbours, and to about 0.03 electron. In our tests an imbalance of under 0.2 electron followed the gradient poorly.", "At Y, a coarser mesh of k-points may change the gradient by up to a quarter, or by 0.04 × 10²¹ V/m² where it is small."]}, "run_times": {"this_property": ["r²SCAN single point with electric field gradients, 2 runs (17 atoms): 10 s (7×7×7 k-mesh) and 13 s (500 k-points) on 4 vCPUs.", "r²SCAN single point (17 atoms, 7×7×7 k-mesh): 12 s on 4 vCPUs (AMD EPYC).", "Together these used 2.3 vCPU-minutes."]}}